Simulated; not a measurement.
{"formula": "LiInNb3Cl9", "space_group": "P-1", "property": "Bader charges", "method": {"name": "r²SCAN, with Bader's analysis of the density", "program": "our DFT code", "known_error": "In our tests on over 100 crystals, our DFT code's and VASP's mean charges of an element differed by 0.01 e in the median, and by about 0.3 e at most, in perchlorates, where our DFT code's match a calculation with all the electrons."}, "notes": ["Sites are numbered by element in the order of the structure's list, and are given only where an element's atoms differ by 0.05 e or more.", "A Bader charge is not an oxidation state: in a salt it's usually smaller, and in an alloy it also counts how the atoms share the space.", "Our own script averages the atoms' charges, and gives any maximum of the density on a bond between two like atoms of a non-metal or metalloid to those atoms."], "values": {"mean_charges_e": {"Li": 0.91, "In": 0.85, "Nb": 1.39, "Cl": -0.66}, "charges_of_unlike_sites_e": {"Cl1": -0.78, "Cl2": -0.63, "Cl3": -0.75, "Cl4": -0.6, "Cl5": -0.62, "Cl6": -0.74, "Cl7": -0.61, "Cl8": -0.6, "Cl9": -0.6}, "mean_basin_volumes_Å3": {"Li": 3.8, "In": 30.8, "Nb": 13.8, "Cl": 27.9}}, "structure": {"cell": {"a": 9.288, "b": 9.338, "c": 9.357, "alpha": 119.19, "beta": 104.94, "gamma": 96.86}, "sites": [["Li", "2i", 0.1154, 0.0471, 0.1886], ["In", "2i", 0.1518, 0.7305, 0.5069], ["Nb", "2i", 0.3577, 0.2986, 0.9801], ["Nb", "2i", 0.3592, 0.4273, 0.752], ["Nb", "2i", 0.3673, 0.6554, 0.1079], ["Cl", "2i", 0.1688, 0.0363, 0.9458], ["Cl", "2i", 0.1662, 0.1733, 0.6809], ["Cl", "2i", 0.1679, 0.3343, 0.4369], ["Cl", "2i", 0.1763, 0.4443, 0.1016], ["Cl", "2i", 0.177, 0.5977, 0.8326], ["Cl", "2i", 0.1982, 0.8463, 0.2484], ["Cl", "2i", 0.488, 0.0792, 0.8495], ["Cl", "2i", 0.4908, 0.2341, 0.5814], ["Cl", "2i", 0.4987, 0.3484, 0.2692]], "relaxed_in": "r²SCAN", "starting_structure": "a calculated one from the Materials Project"}, "ground_state": {"method": "r²SCAN", "program": "our DFT code", "energy_above_hull_meV_per_atom": 0, "magnetic_order": "none"}, "notes_on_the_results": {"notes": ["The remaining notes are on the crystal's structure and ground state.", "At its size, the gap in r²SCAN is typically 20 to 40% too narrow, by our tests, and can be under half the real one."]}, "run_times": {"this_property": ["Our DFT code, r²SCAN single point with Bader charges (28 atoms, 4×4×4 k-mesh): 31 s on 16 vCPUs (AMD EPYC)."]}}